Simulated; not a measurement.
{"series": "Grain boundaries in Pt (fcc): symmetric tilt about [-111]", "what_changes": "the tilt angle, which is 0° on (110)", "about": "These values are gathered from the members' own records, and the series may have further members that aren't given here. A pair of members is compared in the methods that have both. The methods disagree on it if two put it in opposite orders, each by more than any stated margin, and it's otherwise too close to tell if one is within that margin. Signs are counted likewise. A percentage is null where the mean size is within the margin. Agreement between methods doesn't show that they're right.", "quantities": [{"quantity": "the boundary's energy, in J/m²", "methods_and_checks": ["DFT at 0 K in the DFT code, on the lowest form that a search with potentials found, but for any that was set aside. The parted faces keep the boundary's repeat, with no larger reconstruction, and may keep part of the boundary. This sort missed its lab check, of clean boundaries in metals. The median of three of our higher-energy boundaries stood for a polycrystal. The energies were measured hot, and ours are at 0 K. Works of separation are unchecked."], "members": [{"member": "21.8°, Σ21 (541)[-111] symmetric tilt boundary"}, {"member": "27.8°, Σ13 (431)[-111] symmetric tilt boundary"}, {"member": "38.2°, Σ7 (321)[-111] symmetric tilt boundary"}, {"member": "46.8°, Σ19 (532)[-111] symmetric tilt boundary"}, {"member": "60.0°, Σ3 (112)[1-10] symmetric tilt boundary"}]}, {"quantity": "the work of separation, in J/m²", "methods_and_checks": ["DFT at 0 K in the DFT code, on the lowest form that a search with potentials found, but for any that was set aside. The parted faces keep the boundary's repeat, with no larger reconstruction, and may keep part of the boundary. This sort missed its lab check, of clean boundaries in metals. The median of three of our higher-energy boundaries stood for a polycrystal. The energies were measured hot, and ours are at 0 K. Works of separation are unchecked."], "members": [{"member": "21.8°, Σ21 (541)[-111] symmetric tilt boundary"}, {"member": "27.8°, Σ13 (431)[-111] symmetric tilt boundary"}, {"member": "38.2°, Σ7 (321)[-111] symmetric tilt boundary"}, {"member": "46.8°, Σ19 (532)[-111] symmetric tilt boundary"}, {"member": "60.0°, Σ3 (112)[1-10] symmetric tilt boundary"}]}, {"quantity": "the excess volume, in Å³/Å²", "methods_and_checks": ["DFT at 0 K in the DFT code, on the lowest form that a search with potentials found, but for any that was set aside. The parted faces keep the boundary's repeat, with no larger reconstruction, and may keep part of the boundary. This sort missed its lab check, of clean boundaries in metals. The median of three of our higher-energy boundaries stood for a polycrystal. The energies were measured hot, and ours are at 0 K. Works of separation are unchecked."], "members": [{"member": "21.8°, Σ21 (541)[-111] symmetric tilt boundary"}, {"member": "27.8°, Σ13 (431)[-111] symmetric tilt boundary"}, {"member": "38.2°, Σ7 (321)[-111] symmetric tilt boundary"}, {"member": "46.8°, Σ19 (532)[-111] symmetric tilt boundary"}, {"member": "60.0°, Σ3 (112)[1-10] symmetric tilt boundary"}]}]}